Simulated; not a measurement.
{"material": "amorphous Y₁O₀.₉₁N₀.₃₉ on 4H-SiC", "family": "amorphous insulators on GaN and silicon carbide", "design": {"channel": "4H-SiC", "host": "Y", "guest": null, "share": 0.5, "nitrogen": 0.3}, "what": "one periodic stack of partly crystallised Y₁O₀.₉₁N₀.₃₉ and 4H-SiC(0001), with two interfaces", "formula": "Y41C120H24N19O45Si120", "method": "Quenched from the melt with the learned potential PET-MAD, and partly relaxed in r²SCAN with the channel's inner planes held. The barriers use this stack's line-up, HSE06 edges for the channel, and dielectric-dependent PBE0 edges for the vibrating glass. The channel is two mirrored halves, whose backs are capped with hydrogen and face each other across a gap.", "check_against_measurements": {"summary": "Barriers for holes were compared with 18 photoemission values from three groups, mostly of simple oxides on GaN. A change of insulator within one group's values was 0.63 eV off, against 1.03 eV for predicting no change, but among the metal oxides alone it was hardly better than predicting no change. Barriers for electrons failed the same check (1.6 eV off, no better than no change), and oxynitrides, the interface's own dipole and the other properties are unchecked.", "properties": {"barrier for holes": {"bar": "missed, with an error in a change of 0.63 eV, where 0.5 was allowed and predicting no change gives 1.03", "least_change_taken_as_resolved": "0.65 eV"}}, "failed": {"barrier for electrons": "an error in a change of 1.63 eV, against a bar of 0.50 and 1.60 for predicting no change"}}, "known_limit": "Against 12 measured cases on GaN and SiC, ten of this method's conduction edges were within about 0.8 eV, as often high as low. MgO's was about 3 eV too low, and that of an oxide of Al and Ti 1.5 eV too high. So a change in the barrier for electrons between insulators was no better than predicting none.", "caveats": ["By our own rule, a cell is partly crystallised if its cations' strongest Bragg peak is over half a perfect crystal's. Glassy ones have 0.15 to 0.4 of it, and some lie between.", "The hybrid's gaps of these glasses can miss those of real films by about 2 eV either way. Silica's is 9.9 eV against a measured 8.9 (Afanas'ev and Stesmans, 2000), and MgO's barriers on GaN are 2.3 eV for holes and 0.1 for electrons, against a measured 1.2 and 2.8 (Supardan and colleagues, 2019)."], "quench_ps": 13.8, "partly_crystallised": true, "strongest_bragg_peak_of_the_cations": 0.521, "barriers_ev": {"electrons": 0.234, "holes": 0.069}, "r2scan_gap_at_one_k_point_ev": 0.808, "largest_force_left_ev_angstrom": 0.075, "structure_from_learned_potential": {"lattice_angstrom": [[9.228, 5.328, 0.0], [-9.228, 5.328, 0.0], [0.0, 0.0, 47.208]], "sites_fractional": [["Si", 0.001, 0.5012, 0.5817], ["Si", 0.1692, 0.8401, 0.5821], ["Si", 0.9895, 0.9979, 0.5833], ["Si", 0.1777, 0.3343, 0.583], ["Si", 0.3285, 0.6687, 0.5804], ["Si", 0.3328, 0.1686, 0.5744], ["Si", 0.5026, 0.5119, 0.5814], ["Si", 0.6673, 0.8356, 0.5726], ["Si", 0.515, 0.0038, 0.5835], ["Si", 0.6602, 0.3358, 0.5843], ["Si", 0.8406, 0.6696, 0.5822], ["Si", 0.8368, 0.1767, 0.5816], ["C", 0.165, 0.6718, 0.5675], ["C", 0.3414, 0.0026, 0.5686], ["C", 0.1611, 0.1619, 0.5673], ["C", 0.3352, 0.5054, 0.5674], ["C", 0.4979, 0.8329, 0.5665], ["C", 0.4986, 0.3409, 0.5677], ["C", 0.6732, 0.6701, 0.567], ["C", 0.8318, 0.0063, 0.5666], ["C", 0.6691, 0.1738, 0.5681], ["C", 0.8312, 0.4993, 0.5686], ["C", 0.002, 0.8378, 0.5682], ["C", 0.0078, 0.3367, 0.5683], ["Si", 0.1655, 0.6671, 0.5276], ["Si", 0.335, 0.0002, 0.5274], ["Si", 0.1649, 0.1655, 0.5271], ["Si", 0.3329, 0.5004, 0.5275], ["Si", 0.4991, 0.8334, 0.5265], ["Si", 0.5002, 0.3349, 0.5271], ["Si", 0.6679, 0.6664, 0.5266], ["Si", 0.8339, 0.0019, 0.5266], ["Si", 0.6673, 0.1686, 0.5281], ["Si", 0.8329, 0.4993, 0.5283], ["Si", 0.0006, 0.8339, 0.528], ["Si", 0.0016, 0.3342, 0.5281], ["C", 0.1667, 0.5, 0.5139], ["C", 0.3333, 0.8333, 0.5139], ["C", 0.1667, 1.0, 0.5139], ["C", 0.3333, 0.3333, 0.5139], ["C", 0.5, 0.6667, 0.5139], ["C", 0.5, 0.1667, 0.5139], ["C", 0.6667, 0.5, 0.5139], ["C", 0.8333, 0.8333, 0.5139], ["C", 0.6667, 1.0, 0.5139], ["C", 0.8333, 0.3333, 0.5139], ["C", 0.0, 0.6667, 0.5139], ["C", 0.0, 0.1667, 0.5139], ["Si", 0.1667, 0.5, 0.4738], ["Si", 0.3333, 0.8333, 0.4738], ["Si", 0.1667, 1.0, 0.4738], ["Si", 0.3333, 0.3333, 0.4738], ["Si", 0.5, 0.6667, 0.4738], ["Si", 0.5, 0.1667, 0.4738], ["Si", 0.6667, 0.5, 0.4738], ["Si", 0.8333, 0.8333, 0.4738], ["Si", 0.6667, 1.0, 0.4738], ["Si", 0.8333, 0.3333, 0.4738], ["Si", 0.0, 0.6667, 0.4738], ["Si", 0.0, 0.1667, 0.4738], ["C", 0.1667, 0.6667, 0.4605], ["C", 0.3333, 0.0, 0.4605], ["C", 0.1667, 0.1667, 0.4605], ["C", 0.3333, 0.5, 0.4605], ["C", 0.5, 0.8333, 0.4605], ["C", 0.5, 0.3333, 0.4605], ["C", 0.6667, 0.6667, 0.4605], ["C", 0.8333, 0.0, 0.4605], ["C", 0.6667, 0.1667, 0.4605], ["C", 0.8333, 0.5, 0.4605], ["C", 0.0, 0.8333, 0.4605], ["C", 0.0, 0.3333, 0.4605], ["Si", 0.1667, 0.6667, 0.4205], ["Si", 0.3333, 0.0, 0.4205], ["Si", 0.1667, 0.1667, 0.4205], ["Si", 0.3333, 0.5, 0.4205], ["Si", 0.5, 0.8333, 0.4205], ["Si", 0.5, 0.3333, 0.4205], ["Si", 0.6667, 0.6667, 0.4205], ["Si", 0.8333, 0.0, 0.4205], ["Si", 0.6667, 0.1667, 0.4205], ["Si", 0.8333, 0.5, 0.4205], ["Si", 0.0, 0.8333, 0.4205], ["Si", 0.0, 0.3333, 0.4205], ["C", 1.0, 0.5, 0.4073], ["C", 0.1667, 0.8333, 0.4073], ["C", 0.0, 0.0, 0.4073], ["C", 0.1667, 0.3333, 0.4073], ["C", 0.3333, 0.6667, 0.4073], ["C", 0.3333, 0.1667, 0.4073], ["C", 0.5, 0.5, 0.4073], ["C", 0.6667, 0.8333, 0.4073], ["C", 0.5, 1.0, 0.4073], ["C", 0.6667, 0.3333, 0.4073], ["C", 0.8333, 0.6667, 0.4073], ["C", 0.8333, 0.1667, 0.4073], ["Si", 1.0, 0.5, 0.3672], ["Si", 0.1667, 0.8333, 0.3672], ["Si", 0.0, 0.0, 0.3672], ["Si", 0.1667, 0.3333, 0.3672], ["Si", 0.3333, 0.6667, 0.3672], ["Si", 0.3333, 0.1667, 0.3672], ["Si", 0.5, 0.5, 0.3672], ["Si", 0.6667, 0.8333, 0.3672], ["Si", 0.5, 1.0, 0.3672], ["Si", 0.6667, 0.3333, 0.3672], ["Si", 0.8333, 0.6667, 0.3672], ["Si", 0.8333, 0.1667, 0.3672], ["C", 0.1667, 0.6667, 0.3538], ["C", 0.3333, 0.0, 0.3538], ["C", 0.1667, 0.1667, 0.3538], ["C", 0.3333, 0.5, 0.3538], ["C", 0.5, 0.8333, 0.3538], ["C", 0.5, 0.3333, 0.3538], ["C", 0.6667, 0.6667, 0.3538], ["C", 0.8333, 0.0, 0.3538], ["C", 0.6667, 0.1667, 0.3538], ["C", 0.8333, 0.5, 0.3538], ["C", 0.0, 0.8333, 0.3538], ["C", 0.0, 0.3333, 0.3538], ["H", 0.1667, 0.6667, 0.3311], ["H", 0.3333, 0.0, 0.3311], ["H", 0.1667, 0.1667, 0.3311], ["H", 0.3333, 0.5, 0.3311], ["H", 0.5, 0.8333, 0.3311], ["H", 0.5, 0.3333, 0.3311], ["H", 0.6667, 0.6667, 0.3311], ["H", 0.8333, 0.0, 0.3311], ["H", 0.6667, 0.1667, 0.3311], ["H", 0.8333, 0.5, 0.3311], ["H", 0.0, 0.8333, 0.3311], ["H", 0.0, 0.3333, 0.3311], ["Si", 0.9999, 0.5004, 0.9982], ["Si", 0.1624, 0.8311, 0.0002], ["Si", 0.999, 0.0002, 0.9974], ["Si", 0.1703, 0.3389, 0.9977], ["Si", 0.3313, 0.6709, 0.9992], ["Si", 0.3398, 0.1719, 0.9978], ["Si", 0.5003, 0.5078, 0.9986], ["Si", 0.6677, 0.8379, 0.9991], ["Si", 0.4992, 0.9992, 0.0027], ["Si", 0.6667, 0.3361, 0.0079], ["Si", 0.8286, 0.6651, 0.9985], ["Si", 0.8356, 0.1707, 0.9986], ["C", 0.1644, 0.6666, 0.0134], ["C", 0.3319, 0.0013, 0.013], ["C", 0.1697, 0.1684, 0.0117], ["C", 0.3355, 0.5055, 0.0129], ["C", 0.5004, 0.834, 0.0139], ["C", 0.5009, 0.3397, 0.0132], ["C", 0.6663, 0.6699, 0.0128], ["C", 0.8339, 0.0033, 0.0127], ["C", 0.6665, 0.1682, 0.0136], ["C", 0.8342, 0.5017, 0.0134], ["C", 0.9962, 0.832, 0.0128], ["C", 0.0007, 0.3356, 0.0127], ["Si", 0.1663, 0.666, 0.053], ["Si", 0.3324, 0.9998, 0.0532], ["Si", 0.1667, 0.1665, 0.052], ["Si", 0.3336, 0.5011, 0.0527], ["Si", 0.4998, 0.8329, 0.0535], ["Si", 0.4989, 0.3347, 0.0539], ["Si", 0.6667, 0.6679, 0.0528], ["Si", 0.8343, 0.0008, 0.0526], ["Si", 0.667, 0.1662, 0.0543], ["Si", 0.8346, 0.5013, 0.0539], ["Si", 0.999, 0.8335, 0.0527], ["Si", 0.0009, 0.3336, 0.0525], ["C", 0.1667, 0.5, 0.0666], ["C", 0.3333, 0.8333, 0.0666], ["C", 0.1667, 1.0, 0.0666], ["C", 0.3333, 0.3333, 0.0666], ["C", 0.5, 0.6667, 0.0666], ["C", 0.5, 0.1667, 0.0666], ["C", 0.6667, 0.5, 0.0666], ["C", 0.8333, 0.8333, 0.0666], ["C", 0.6667, 1.0, 0.0666], ["C", 0.8333, 0.3333, 0.0666], ["C", 0.0, 0.6667, 0.0666], ["C", 0.0, 0.1667, 0.0666], ["Si", 0.1667, 0.5, 0.1067], ["Si", 0.3333, 0.8333, 0.1067], ["Si", 0.1667, 1.0, 0.1067], ["Si", 0.3333, 0.3333, 0.1067], ["Si", 0.5, 0.6667, 0.1067], ["Si", 0.5, 0.1667, 0.1067], ["Si", 0.6667, 0.5, 0.1067], ["Si", 0.8333, 0.8333, 0.1067], ["Si", 0.6667, 1.0, 0.1067], ["Si", 0.8333, 0.3333, 0.1067], ["Si", 0.0, 0.6667, 0.1067], ["Si", 0.0, 0.1667, 0.1067], ["C", 0.1667, 0.6667, 0.12], ["C", 0.3333, 0.0, 0.12], ["C", 0.1667, 0.1667, 0.12], ["C", 0.3333, 0.5, 0.12], ["C", 0.5, 0.8333, 0.12], ["C", 0.5, 0.3333, 0.12], ["C", 0.6667, 0.6667, 0.12], ["C", 0.8333, 0.0, 0.12], ["C", 0.6667, 0.1667, 0.12], ["C", 0.8333, 0.5, 0.12], ["C", 0.0, 0.8333, 0.12], ["C", 0.0, 0.3333, 0.12], ["Si", 0.1667, 0.6667, 0.16], ["Si", 0.3333, 0.0, 0.16], ["Si", 0.1667, 0.1667, 0.16], ["Si", 0.3333, 0.5, 0.16], ["Si", 0.5, 0.8333, 0.16], ["Si", 0.5, 0.3333, 0.16], ["Si", 0.6667, 0.6667, 0.16], ["Si", 0.8333, 0.0, 0.16], ["Si", 0.6667, 0.1667, 0.16], ["Si", 0.8333, 0.5, 0.16], ["Si", 0.0, 0.8333, 0.16], ["Si", 0.0, 0.3333, 0.16], ["C", 1.0, 0.5, 0.1732], ["C", 0.1667, 0.8333, 0.1732], ["C", 0.0, 0.0, 0.1732], ["C", 0.1667, 0.3333, 0.1732], ["C", 0.3333, 0.6667, 0.1732], ["C", 0.3333, 0.1667, 0.1732], ["C", 0.5, 0.5, 0.1732], ["C", 0.6667, 0.8333, 0.1732], ["C", 0.5, 1.0, 0.1732], ["C", 0.6667, 0.3333, 0.1732], ["C", 0.8333, 0.6667, 0.1732], ["C", 0.8333, 0.1667, 0.1732], ["Si", 1.0, 0.5, 0.2133], ["Si", 0.1667, 0.8333, 0.2133], ["Si", 0.0, 0.0, 0.2133], ["Si", 0.1667, 0.3333, 0.2133], ["Si", 0.3333, 0.6667, 0.2133], ["Si", 0.3333, 0.1667, 0.2133], ["Si", 0.5, 0.5, 0.2133], ["Si", 0.6667, 0.8333, 0.2133], ["Si", 0.5, 1.0, 0.2133], ["Si", 0.6667, 0.3333, 0.2133], ["Si", 0.8333, 0.6667, 0.2133], ["Si", 0.8333, 0.1667, 0.2133], ["C", 0.1667, 0.6667, 0.2267], ["C", 0.3333, 0.0, 0.2267], ["C", 0.1667, 0.1667, 0.2267], ["C", 0.3333, 0.5, 0.2267], ["C", 0.5, 0.8333, 0.2267], ["C", 0.5, 0.3333, 0.2267], ["C", 0.6667, 0.6667, 0.2267], ["C", 0.8333, 0.0, 0.2267], ["C", 0.6667, 0.1667, 0.2267], ["C", 0.8333, 0.5, 0.2267], ["C", 0.0, 0.8333, 0.2267], ["C", 0.0, 0.3333, 0.2267], ["H", 0.1667, 0.6667, 0.2494], ["H", 0.3333, 0.0, 0.2494], ["H", 0.1667, 0.1667, 0.2494], ["H", 0.3333, 0.5, 0.2494], ["H", 0.5, 0.8333, 0.2494], ["H", 0.5, 0.3333, 0.2494], ["H", 0.6667, 0.6667, 0.2494], ["H", 0.8333, 0.0, 0.2494], ["H", 0.6667, 0.1667, 0.2494], ["H", 0.8333, 0.5, 0.2494], ["H", 0.0, 0.8333, 0.2494], ["H", 0.0, 0.3333, 0.2494], ["O", 0.3558, 0.294, 0.9056], ["Y", 0.6797, 0.5326, 0.648], ["Y", 0.0938, 0.4389, 0.9327], ["O", 0.6186, 0.8978, 0.9065], ["Y", 0.3562, 0.2198, 0.6416], ["Y", 0.8614, 0.8747, 0.7571], ["N", 0.9892, 0.9905, 0.9616], ["Y", 0.2699, 0.0043, 0.7022], ["O", 0.1645, 0.8341, 0.9659], ["O", 0.5971, 0.3691, 0.7893], ["O", 0.9832, 0.0646, 0.7865], ["Y", 0.3529, 0.8548, 0.6462], ["N", 0.2822, 0.5882, 0.9002], ["O", 0.2095, 0.5909, 0.8255], ["O", 0.9297, 0.2662, 0.8119], ["O", 0.8388, 0.1788, 0.6161], ["O", 0.7215, 0.9417, 0.7315], ["O", 0.3815, 0.8818, 0.7211], ["N", 0.7893, 0.7511, 0.6748], ["N", 0.6261, 0.3306, 0.6196], ["Y", 0.5503, 0.9759, 0.7529], ["O", 0.5074, 0.5126, 0.9638], ["O", 0.8812, 0.5319, 0.8134], ["Y", 0.7399, 0.6098, 0.7938], ["O", 0.9757, 0.797, 0.7921], ["N", 0.795, 0.0912, 0.6705], ["O", 0.3226, 0.6767, 0.6147], ["Y", 0.0682, 0.9674, 0.8233], ["O", 0.3632, 0.8227, 0.7842], ["Y", 0.483, 0.6815, 0.9346], ["O", 0.103, 0.5507, 0.7575], ["O", 0.3352, 0.6886, 0.965], ["Y", 0.2756, 0.3434, 0.704], ["N", 0.7472, 0.6173, 0.7438], ["O", 0.8171, 0.6437, 0.9647], ["O", 0.0041, 0.5009, 0.6156], ["N", 0.1402, 0.4245, 0.676], ["N", 0.1269, 0.7443, 0.6809], ["Y", 0.9952, 0.209, 0.8633], ["Y", 0.0984, 0.6719, 0.7952], ["Y", 0.0145, 0.8697, 0.6473], ["O", 0.5013, 0.1366, 0.9088], ["N", 0.165, 0.1048, 0.6693], ["Y", 0.3653, 0.991, 0.9433], ["O", 0.0657, 0.9224, 0.732], ["O", 0.1935, 0.9738, 0.9155], ["N", 0.1838, 0.3545, 0.9627], ["O", 0.5658, 0.5785, 0.9023], ["O", 0.8168, 0.17, 0.965], ["O", 0.5004, 0.539, 0.8369], ["Y", 0.664, 0.1857, 0.6475], ["O", 0.1811, 0.8602, 0.6169], ["O", 0.691, 0.2026, 0.7344], ["Y", 0.1734, 0.1775, 0.9372], ["O", 0.8539, 0.8523, 0.9071], ["Y", 0.7455, 0.305, 0.8203], ["Y", 0.6051, 0.3533, 0.7414], ["N", 0.6771, 0.7958, 0.7916], ["Y", 0.6953, 0.7887, 0.8761], ["Y", 0.0109, 0.5225, 0.6597], ["O", 0.8023, 0.4658, 0.6792], ["Y", 0.4029, 0.3159, 0.816], ["Y", 0.0272, 0.1993, 0.647], ["Y", 0.2626, 0.7201, 0.8634], ["Y", 0.236, 0.6501, 0.7183], ["O", 0.4979, 0.7651, 0.6639], ["O", 0.8477, 0.6743, 0.6167], ["Y", 0.1945, 0.1316, 0.7595], ["O", 0.5244, 0.5484, 0.6152], ["N", 0.5431, 0.987, 0.6183], ["Y", 0.4472, 0.6888, 0.8093], ["O", 0.8837, 0.9761, 0.8488], ["O", 0.7887, 0.207, 0.8596], ["Y", 0.0824, 0.3489, 0.7779], ["O", 0.6291, 0.0946, 0.7951], ["O", 0.6563, 0.8387, 0.9647], ["N", 0.2105, 0.8956, 0.848], ["N", 0.0116, 0.2177, 0.9091], ["Y", 0.4077, 0.9917, 0.8164], ["O", 0.432, 0.0783, 0.6643], ["Y", 0.7113, 0.9156, 0.6387], ["Y", 0.823, 0.0199, 0.9344], ["Y", 0.6068, 0.744, 0.7023], ["Y", 0.3646, 0.4589, 0.8774], ["Y", 0.7742, 0.015, 0.8119], ["O", 0.2842, 0.3608, 0.785], ["Y", 0.3441, 0.5303, 0.6446], ["O", 0.5071, 0.1884, 0.8456], ["O", 0.2209, 0.2256, 0.8515], ["O", 0.0756, 0.2419, 0.7356], ["Y", 0.5964, 0.0546, 0.8779], ["Y", 0.3098, 0.1001, 0.8777], ["O", 0.2768, 0.0881, 0.7986], ["Y", 0.903, 0.6851, 0.7069], ["O", 0.9907, 0.5052, 0.9644], ["N", 0.2171, 0.3251, 0.6175], ["N", 0.9512, 0.989, 0.6183], ["N", 0.3734, 0.2201, 0.7281], ["Y", 0.5375, 0.3763, 0.9322], ["N", 0.378, 0.1868, 0.9622], ["O", 0.4484, 0.4189, 0.6678], ["Y", 0.9806, 0.8081, 0.9369], ["N", 0.5024, 0.8594, 0.8459], ["O", 0.3942, 0.5786, 0.7179], ["Y", 0.8571, 0.1695, 0.7136]]}, "structure_after_r2scan": {"lattice_angstrom": [[9.228, 5.328, 0.0], [-9.228, 5.328, 0.0], [0.0, 0.0, 47.208]], "sites_fractional": [["Si", 0.0018, 0.4997, 0.5814], ["Si", 0.1696, 0.837, 0.5819], ["Si", 0.9853, 0.9902, 0.5834], ["Si", 0.1768, 0.3276, 0.5829], ["Si", 0.3281, 0.6624, 0.5803], ["Si", 0.3323, 0.167, 0.5732], ["Si", 0.5024, 0.5086, 0.5813], ["Si", 0.6673, 0.8351, 0.573], ["Si", 0.5153, 0.9961, 0.5836], ["Si", 0.6574, 0.3275, 0.584], ["Si", 0.8386, 0.6637, 0.582], ["Si", 0.8382, 0.1767, 0.5818], ["C", 0.1665, 0.6699, 0.5674], ["C", 0.3419, 0.0013, 0.5691], ["C", 0.1589, 0.156, 0.567], ["C", 0.3344, 0.4999, 0.5674], ["C", 0.4964, 0.8274, 0.5662], ["C", 0.4989, 0.3382, 0.5674], ["C", 0.6729, 0.6688, 0.5673], ["C", 0.8319, 0.0053, 0.5668], ["C", 0.6681, 0.1681, 0.5682], ["C", 0.8297, 0.4943, 0.5685], ["C", 0.0009, 0.8328, 0.5683], ["C", 0.0087, 0.3352, 0.5682], ["Si", 0.1657, 0.6667, 0.5277], ["Si", 0.3353, 0.0, 0.5273], ["Si", 0.164, 0.1641, 0.5269], ["Si", 0.3327, 0.4996, 0.5276], ["Si", 0.4989, 0.8324, 0.5264], ["Si", 0.5002, 0.3349, 0.5269], ["Si", 0.6678, 0.6667, 0.5267], ["Si", 0.8336, 0.0018, 0.5267], ["Si", 0.6673, 0.1675, 0.5282], ["Si", 0.8327, 0.4982, 0.5283], ["Si", 0.0003, 0.8328, 0.5281], ["Si", 0.0019, 0.3341, 0.5282], ["C", 0.1667, 0.5, 0.5139], ["C", 0.3333, 0.8333, 0.5139], ["C", 0.1667, 1.0, 0.5139], ["C", 0.3333, 0.3333, 0.5139], ["C", 0.5, 0.6667, 0.5139], ["C", 0.5, 0.1667, 0.5139], ["C", 0.6667, 0.5, 0.5139], ["C", 0.8333, 0.8333, 0.5139], ["C", 0.6667, 1.0, 0.5139], ["C", 0.8333, 0.3333, 0.5139], ["C", 0.0, 0.6667, 0.5139], ["C", 0.0, 0.1667, 0.5139], ["Si", 0.1667, 0.5, 0.4738], ["Si", 0.3333, 0.8333, 0.4738], ["Si", 0.1667, 1.0, 0.4738], ["Si", 0.3333, 0.3333, 0.4738], ["Si", 0.5, 0.6667, 0.4738], ["Si", 0.5, 0.1667, 0.4738], ["Si", 0.6667, 0.5, 0.4738], ["Si", 0.8333, 0.8333, 0.4738], ["Si", 0.6667, 1.0, 0.4738], ["Si", 0.8333, 0.3333, 0.4738], ["Si", 0.0, 0.6667, 0.4738], ["Si", 0.0, 0.1667, 0.4738], ["C", 0.1667, 0.6667, 0.4605], ["C", 0.3333, 0.0, 0.4605], ["C", 0.1667, 0.1667, 0.4605], ["C", 0.3333, 0.5, 0.4605], ["C", 0.5, 0.8333, 0.4605], ["C", 0.5, 0.3333, 0.4605], ["C", 0.6667, 0.6667, 0.4605], ["C", 0.8333, 0.0, 0.4605], ["C", 0.6667, 0.1667, 0.4605], ["C", 0.8333, 0.5, 0.4605], ["C", 0.0, 0.8333, 0.4605], ["C", 0.0, 0.3333, 0.4605], ["Si", 0.1667, 0.6667, 0.4205], ["Si", 0.3333, 0.0, 0.4205], ["Si", 0.1667, 0.1667, 0.4205], ["Si", 0.3333, 0.5, 0.4205], ["Si", 0.5, 0.8333, 0.4205], ["Si", 0.5, 0.3333, 0.4205], ["Si", 0.6667, 0.6667, 0.4205], ["Si", 0.8333, 0.0, 0.4205], ["Si", 0.6667, 0.1667, 0.4205], ["Si", 0.8333, 0.5, 0.4205], ["Si", 0.0, 0.8333, 0.4205], ["Si", 0.0, 0.3333, 0.4205], ["C", 1.0, 0.5, 0.4073], ["C", 0.1667, 0.8333, 0.4073], ["C", 0.0, 0.0, 0.4073], ["C", 0.1667, 0.3333, 0.4073], ["C", 0.3333, 0.6667, 0.4073], ["C", 0.3333, 0.1667, 0.4073], ["C", 0.5, 0.5, 0.4073], ["C", 0.6667, 0.8333, 0.4073], ["C", 0.5, 1.0, 0.4073], ["C", 0.6667, 0.3333, 0.4073], ["C", 0.8333, 0.6667, 0.4073], ["C", 0.8333, 0.1667, 0.4073], ["Si", 1.0, 0.5, 0.3672], ["Si", 0.1667, 0.8333, 0.3672], ["Si", 0.0, 0.0, 0.3672], ["Si", 0.1667, 0.3333, 0.3672], ["Si", 0.3333, 0.6667, 0.3672], ["Si", 0.3333, 0.1667, 0.3672], ["Si", 0.5, 0.5, 0.3672], ["Si", 0.6667, 0.8333, 0.3672], ["Si", 0.5, 1.0, 0.3672], ["Si", 0.6667, 0.3333, 0.3672], ["Si", 0.8333, 0.6667, 0.3672], ["Si", 0.8333, 0.1667, 0.3672], ["C", 0.1667, 0.6667, 0.3538], ["C", 0.3333, 0.0, 0.3538], ["C", 0.1667, 0.1667, 0.3538], ["C", 0.3333, 0.5, 0.3538], ["C", 0.5, 0.8333, 0.3538], ["C", 0.5, 0.3333, 0.3538], ["C", 0.6667, 0.6667, 0.3538], ["C", 0.8333, 0.0, 0.3538], ["C", 0.6667, 0.1667, 0.3538], ["C", 0.8333, 0.5, 0.3538], ["C", 0.0, 0.8333, 0.3538], ["C", 0.0, 0.3333, 0.3538], ["H", 0.1667, 0.6667, 0.3311], ["H", 0.3333, 0.0, 0.3311], ["H", 0.1667, 0.1667, 0.3311], ["H", 0.3333, 0.5, 0.3311], ["H", 0.5, 0.8333, 0.3311], ["H", 0.5, 0.3333, 0.3311], ["H", 0.6667, 0.6667, 0.3311], ["H", 0.8333, 0.0, 0.3311], ["H", 0.6667, 0.1667, 0.3311], ["H", 0.8333, 0.5, 0.3311], ["H", 0.0, 0.8333, 0.3311], ["H", 0.0, 0.3333, 0.3311], ["Si", 0.9987, 0.497, 0.9978], ["Si", 0.1573, 0.8254, 0.0006], ["Si", 0.9966, 0.9961, 0.9971], ["Si", 0.1691, 0.3359, 0.9967], ["Si", 0.3296, 0.6713, 0.9988], ["Si", 0.3391, 0.1689, 0.9974], ["Si", 0.4989, 0.5048, 0.9984], ["Si", 0.6669, 0.834, 0.9989], ["Si", 0.4983, 0.9978, 0.0087], ["Si", 0.6657, 0.3355, 0.0076], ["Si", 0.8262, 0.6609, 0.999], ["Si", 0.8349, 0.1668, 0.998], ["C", 0.1627, 0.6635, 0.0134], ["C", 0.3303, 0.9978, 0.0129], ["C", 0.1687, 0.1657, 0.0112], ["C", 0.3337, 0.5043, 0.0121], ["C", 0.5001, 0.8327, 0.014], ["C", 0.499, 0.3368, 0.0131], ["C", 0.6646, 0.667, 0.0129], ["C", 0.8323, 0.0005, 0.0125], ["C", 0.6664, 0.1673, 0.0135], ["C", 0.8338, 0.4989, 0.0136], ["C", 0.9942, 0.8294, 0.0131], ["C", 0.9994, 0.3321, 0.0121], ["Si", 0.1653, 0.6645, 0.0529], ["Si", 0.3314, 0.999, 0.0539], ["Si", 0.1666, 0.1664, 0.0517], ["Si", 0.3329, 0.5009, 0.0522], ["Si", 0.4999, 0.832, 0.0541], ["Si", 0.4989, 0.3348, 0.0538], ["Si", 0.6666, 0.6674, 0.0527], ["Si", 0.8346, 0.0003, 0.0524], ["Si", 0.668, 0.167, 0.0548], ["Si", 0.8344, 0.5007, 0.0539], ["Si", 0.998, 0.8325, 0.0527], ["Si", 0.001, 0.3329, 0.0521], ["C", 0.1667, 0.5, 0.0666], ["C", 0.3333, 0.8333, 0.0666], ["C", 0.1667, 1.0, 0.0666], ["C", 0.3333, 0.3333, 0.0666], ["C", 0.5, 0.6667, 0.0666], ["C", 0.5, 0.1667, 0.0666], ["C", 0.6667, 0.5, 0.0666], ["C", 0.8333, 0.8333, 0.0666], ["C", 0.6667, 1.0, 0.0666], ["C", 0.8333, 0.3333, 0.0666], ["C", 0.0, 0.6667, 0.0666], ["C", 0.0, 0.1667, 0.0666], ["Si", 0.1667, 0.5, 0.1067], ["Si", 0.3333, 0.8333, 0.1067], ["Si", 0.1667, 1.0, 0.1067], ["Si", 0.3333, 0.3333, 0.1067], ["Si", 0.5, 0.6667, 0.1067], ["Si", 0.5, 0.1667, 0.1067], ["Si", 0.6667, 0.5, 0.1067], ["Si", 0.8333, 0.8333, 0.1067], ["Si", 0.6667, 1.0, 0.1067], ["Si", 0.8333, 0.3333, 0.1067], ["Si", 0.0, 0.6667, 0.1067], ["Si", 0.0, 0.1667, 0.1067], ["C", 0.1667, 0.6667, 0.12], ["C", 0.3333, 0.0, 0.12], ["C", 0.1667, 0.1667, 0.12], ["C", 0.3333, 0.5, 0.12], ["C", 0.5, 0.8333, 0.12], ["C", 0.5, 0.3333, 0.12], ["C", 0.6667, 0.6667, 0.12], ["C", 0.8333, 0.0, 0.12], ["C", 0.6667, 0.1667, 0.12], ["C", 0.8333, 0.5, 0.12], ["C", 0.0, 0.8333, 0.12], ["C", 0.0, 0.3333, 0.12], ["Si", 0.1667, 0.6667, 0.16], ["Si", 0.3333, 0.0, 0.16], ["Si", 0.1667, 0.1667, 0.16], ["Si", 0.3333, 0.5, 0.16], ["Si", 0.5, 0.8333, 0.16], ["Si", 0.5, 0.3333, 0.16], ["Si", 0.6667, 0.6667, 0.16], ["Si", 0.8333, 0.0, 0.16], ["Si", 0.6667, 0.1667, 0.16], ["Si", 0.8333, 0.5, 0.16], ["Si", 0.0, 0.8333, 0.16], ["Si", 0.0, 0.3333, 0.16], ["C", 1.0, 0.5, 0.1732], ["C", 0.1667, 0.8333, 0.1732], ["C", 0.0, 0.0, 0.1732], ["C", 0.1667, 0.3333, 0.1732], ["C", 0.3333, 0.6667, 0.1732], ["C", 0.3333, 0.1667, 0.1732], ["C", 0.5, 0.5, 0.1732], ["C", 0.6667, 0.8333, 0.1732], ["C", 0.5, 1.0, 0.1732], ["C", 0.6667, 0.3333, 0.1732], ["C", 0.8333, 0.6667, 0.1732], ["C", 0.8333, 0.1667, 0.1732], ["Si", 1.0, 0.5, 0.2133], ["Si", 0.1667, 0.8333, 0.2133], ["Si", 0.0, 0.0, 0.2133], ["Si", 0.1667, 0.3333, 0.2133], ["Si", 0.3333, 0.6667, 0.2133], ["Si", 0.3333, 0.1667, 0.2133], ["Si", 0.5, 0.5, 0.2133], ["Si", 0.6667, 0.8333, 0.2133], ["Si", 0.5, 1.0, 0.2133], ["Si", 0.6667, 0.3333, 0.2133], ["Si", 0.8333, 0.6667, 0.2133], ["Si", 0.8333, 0.1667, 0.2133], ["C", 0.1667, 0.6667, 0.2267], ["C", 0.3333, 0.0, 0.2267], ["C", 0.1667, 0.1667, 0.2267], ["C", 0.3333, 0.5, 0.2267], ["C", 0.5, 0.8333, 0.2267], ["C", 0.5, 0.3333, 0.2267], ["C", 0.6667, 0.6667, 0.2267], ["C", 0.8333, 0.0, 0.2267], ["C", 0.6667, 0.1667, 0.2267], ["C", 0.8333, 0.5, 0.2267], ["C", 0.0, 0.8333, 0.2267], ["C", 0.0, 0.3333, 0.2267], ["H", 0.1667, 0.6667, 0.2494], ["H", 0.3333, 0.0, 0.2494], ["H", 0.1667, 0.1667, 0.2494], ["H", 0.3333, 0.5, 0.2494], ["H", 0.5, 0.8333, 0.2494], ["H", 0.5, 0.3333, 0.2494], ["H", 0.6667, 0.6667, 0.2494], ["H", 0.8333, 0.0, 0.2494], ["H", 0.6667, 0.1667, 0.2494], ["H", 0.8333, 0.5, 0.2494], ["H", 0.0, 0.8333, 0.2494], ["H", 0.0, 0.3333, 0.2494], ["O", 0.3495, 0.2716, 0.9051], ["Y", 0.6715, 0.5096, 0.647], ["Y", 0.0757, 0.4127, 0.9315], ["O", 0.606, 0.8734, 0.9065], ["Y", 0.3471, 0.1932, 0.6425], ["Y", 0.844, 0.8381, 0.7568], ["N", 0.9831, 0.9811, 0.9614], ["Y", 0.2577, 0.9692, 0.7018], ["O", 0.1573, 0.8277, 0.9665], ["O", 0.5818, 0.3312, 0.7877], ["O", 0.9675, 0.025, 0.7863], ["Y", 0.347, 0.8314, 0.6461], ["N", 0.2681, 0.5609, 0.9008], ["O", 0.1962, 0.5554, 0.826], ["O", 0.9148, 0.2271, 0.8112], ["O", 0.8471, 0.193, 0.6161], ["O", 0.6976, 0.8948, 0.7308], ["O", 0.3567, 0.8401, 0.7214], ["N", 0.7763, 0.7279, 0.6742], ["N", 0.6156, 0.3103, 0.6192], ["Y", 0.5288, 0.9333, 0.752], ["O", 0.5029, 0.5033, 0.9636], ["O", 0.865, 0.4902, 0.812], ["Y", 0.7259, 0.5702, 0.7919], ["O", 0.9628, 0.7561, 0.7912], ["N", 0.7878, 0.0683, 0.6694], ["O", 0.322, 0.661, 0.6148], ["Y", 0.052, 0.9249, 0.8227], ["O", 0.3457, 0.7804, 0.7843], ["Y", 0.4692, 0.6637, 0.9343], ["O", 0.0843, 0.5069, 0.7565], ["O", 0.3423, 0.7069, 0.9651], ["Y", 0.2547, 0.302, 0.7036], ["N", 0.7245, 0.5842, 0.7413], ["O", 0.8121, 0.634, 0.9653], ["O", 0.0099, 0.5081, 0.6151], ["N", 0.1336, 0.4049, 0.676], ["N", 0.1121, 0.7208, 0.6784], ["Y", 0.9833, 0.1761, 0.8617], ["Y", 0.083, 0.6278, 0.7942], ["Y", 0.009, 0.8481, 0.6466], ["O", 0.4868, 0.1043, 0.9079], ["N", 0.1555, 0.0832, 0.6694], ["Y", 0.3534, 0.9707, 0.9428], ["O", 0.0475, 0.8826, 0.7311], ["O", 0.1846, 0.9575, 0.9161], ["N", 0.181, 0.3456, 0.9615], ["O", 0.5531, 0.5562, 0.9023], ["O", 0.8096, 0.1616, 0.9643], ["O", 0.4788, 0.4967, 0.8362], ["Y", 0.6587, 0.1617, 0.6464], ["O", 0.1856, 0.8599, 0.6167], ["O", 0.6706, 0.1593, 0.7339], ["Y", 0.1668, 0.1636, 0.9366], ["O", 0.84, 0.8308, 0.9082], ["Y", 0.729, 0.2641, 0.8188], ["Y", 0.5887, 0.3142, 0.7398], ["N", 0.6646, 0.7558, 0.7919], ["Y", 0.6838, 0.7642, 0.8763], ["Y", 0.9988, 0.4964, 0.6588], ["O", 0.792, 0.4429, 0.6786], ["Y", 0.3872, 0.2779, 0.8151], ["Y", 0.017, 0.1779, 0.6461], ["Y", 0.2518, 0.6882, 0.8629], ["Y", 0.2171, 0.6068, 0.7169], ["O", 0.4833, 0.7322, 0.667], ["O", 0.8413, 0.661, 0.6165], ["Y", 0.1785, 0.0901, 0.7589], ["O", 0.524, 0.5422, 0.6153], ["N", 0.543, 0.9661, 0.618], ["Y", 0.4338, 0.6503, 0.8091], ["O", 0.8736, 0.9416, 0.8487], ["O", 0.7715, 0.1615, 0.8579], ["Y", 0.0633, 0.3032, 0.7765], ["O", 0.6113, 0.052, 0.7945], ["O", 0.6486, 0.8294, 0.9648], ["N", 0.2005, 0.8639, 0.8488], ["N", 0.0039, 0.1953, 0.9082], ["Y", 0.3917, 0.9529, 0.8155], ["O", 0.4236, 0.0531, 0.6641], ["Y", 0.7002, 0.8713, 0.6446], ["Y", 0.8128, 0.0023, 0.934], ["Y", 0.5855, 0.683, 0.7055], ["Y", 0.3502, 0.4308, 0.8768], ["Y", 0.758, 0.9755, 0.812], ["O", 0.2637, 0.315, 0.7842], ["Y", 0.337, 0.5084, 0.6449], ["O", 0.4937, 0.1515, 0.8446], ["O", 0.2094, 0.1948, 0.8513], ["O", 0.0544, 0.1959, 0.7347], ["Y", 0.5771, 0.0206, 0.8765], ["Y", 0.2989, 0.0734, 0.8771], ["O", 0.2603, 0.0465, 0.7982], ["Y", 0.8927, 0.659, 0.7059], ["O", 0.9905, 0.498, 0.9639], ["N", 0.2144, 0.3057, 0.6171], ["N", 0.9381, 0.9702, 0.6182], ["N", 0.3571, 0.1818, 0.7275], ["Y", 0.5291, 0.3647, 0.9322], ["N", 0.379, 0.1744, 0.9622], ["O", 0.4407, 0.3959, 0.6681], ["Y", 0.9725, 0.7952, 0.9374], ["N", 0.4906, 0.8208, 0.8456], ["O", 0.3697, 0.5327, 0.7203], ["Y", 0.8346, 0.1223, 0.7135]]}, "definitions": "The barrier for holes is the channel's valence edge less the insulator's, and that for electrons is the insulator's conduction edge less the channel's. By our own rule, the glass's valence edge passes over one filled level for every 20 anions, which in oxides usually puts it 0.2 to 0.7 eV under the highest, and with nitrogen can put it further. Its conduction edge passes over up to as many empty levels that are spread over fewer than ten atoms.", "run_times": ["r²SCAN and HSE06 on the channel's crystal (8 atoms): 8 s on 16 vCPUs (Intel Xeon).", "melt, quench and vibrations of the glass with PET-MAD, 6 runs (99 atoms): 997 to 1,136 s each on 4 vCPUs (Intel Xeon).", "r²SCAN relaxation of the glass in the DFT code, 6 runs (99 atoms): 90 to 743 s each on 16 vCPUs (AMD EPYC).", "levels of the glass in the DFT code, once with HSE06 and twice with dielectric-dependent PBE0, 6 runs (99 atoms): 201 to 365 s each on 16 vCPUs (AMD EPYC).", "melt and quench of the insulator on the channel with PET-MAD, 10 runs (273 atoms): 722 to 1,572 s each on 16 vCPUs (AMD EPYC, Intel Xeon).", "r²SCAN relaxation of the stack in the DFT code, 10 runs (369 atoms): 223 to 718 s each on 16 vCPUs (AMD EPYC, Intel Xeon)."]}